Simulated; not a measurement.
{"formula": "Mg4Co7As6", "space_group": "Im-3m", "property": "magnetic moments under pressure", "method": {"name": "r²SCAN, from cells of slightly less and more volume with the shape and atoms relaxed, at 0 K", "program": "dft", "known_error": "In our tests of r²SCAN on three strongly magnetic metals, the net moment's fall with pressure was within 12% of the measured one in two of them, but three times too small in YFe₂, and in 29 crystals whose d ln m/d ln V was 1 or more, another meta-GGA found no magnetic order in half, and typically differed by a factor of two in the rest."}, "notes": ["The remaining notes are on the crystal's structure and ground state.", "r²SCAN puts the magnetic metals Cr, Fe and Co too low in energy beside many of their compounds, so one that has been made can seem unstable, most of all where that element is among its competing phases.", "r²SCAN can give a metal moments that are too large, or that the real one lacks, and can choose the wrong order."], "caution": "The crystal's structure or ground state is in some doubt; see the notes after the results.", "values": {"log_moment_slope_with_log_volume": 5.05, "hydrostatic_bulk_modulus_GPa": 126}, "structure": {"cell": {"a": 7.727}, "sites": [["Mg", "8c", 0.25, 0.25, 0.25], ["Co", "2a", 0, 0, 0], ["Co", "12d", 0.25, 0, 0.5], ["As", "12e", 0.3154, 0, 0]], "relaxed_in": "r²SCAN", "starting_structure": "a guess, made by putting other elements into another crystal's structure, and relaxing or resizing it with learned potentials"}, "ground_state": {"method": "r²SCAN", "program": "dft", "energy_above_hull_meV_per_atom": 78, "magnetic_order": "ferrimagnetic", "kind_of_order_is_decided_in_this_method": false}, "notes_on_the_results": {"notes": ["With 2% less and more volume (steps of 0.02 in ln V), and the shape and atoms relaxed, in the same magnetic order, the pressure changes by +2.65 and −2.39 GPa, which is a bulk modulus of 126 GPa.", "The integral of the spin density's size, which is 0.30 μB per atom, changes by −9.93% when squeezed and by +10.25% when stretched, so d ln m/d ln V is 5.05. The net moment changes by −0.037 and +0.056 μB per formula unit.", "The remaining notes are on the crystal's structure and ground state.", "The magnetic order is undecided, since the lowest states are too close to rank with confidence.", "A non-collinear magnetic order, of which none was calculated, is likely to be lower.", "In its magnetic order, a distortion strains the crystal by up to 0.3%, which is averaged out in the structure that is given."]}, "run_times": {"this_property": ["r²SCAN relaxation in a fixed cell, 5 runs (17 atoms, 8×8×8 k-mesh, spin-polarised): from 34 s (2 steps) to 66 s (4 steps) on 16 vCPUs (AMD EPYC), summing to 3.7 min."]}}